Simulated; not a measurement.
{"formula": "CaLa2Rh", "space_group": "R-3m", "property": "plasma frequency and Fermi velocity", "method": {"name": "r²SCAN", "program": "The DFT code and BoltzTraP2 26.3.1", "known_error": "In our tests on 28 metals, its plasma frequencies missed the measured ones by 13% in the median and were mostly too high, most of all in the magnets Fe and FeSn, at 1.7 and 2.6 times the measured."}, "notes": ["BoltzTraP2 interpolated the bands from 1128 irreducible k-points. The sums over the Fermi surface are at 300 K, without spin–orbit coupling. The plasma frequency is Drude's, unscreened. All electrons are taken to have one mean free path λ, which isn't calculated. Correlations that make electrons heavier are left out.", "These are the figures of the magnetic order that is given, and can change much with that order."], "caution": "The crystal's structure or ground state is in some doubt; see the notes after the results.", "values": {"plasma_frequency_eV": 3.02, "rms_fermi_velocity_1e5_m_per_s": 3.71, "resistivity_times_mean_free_path_1e-16_ohm_m2": 21.3, "lowest_plasma_frequency_eV": 2.72, "highest_plasma_frequency_eV": 3.16, "resistivity_times_mean_free_path_along_best_axis_1e-16_ohm_m2": 19.9, "resistivity_times_mean_free_path_along_worst_axis_1e-16_ohm_m2": 24.8, "spin_polarisation_of_current_percent": -3}, "structure": {"cell": {"a": 4.124, "c": 30.02}, "sites": [["Ca", "3a", 0, 0, 0], ["La", "6c", 0, 0, 0.2192], ["Rh", "3b", 0, 0, 0.5]], "relaxed_in": "r²SCAN", "starting_structure": "a calculated one from the Alexandria database"}, "ground_state": {"method": "r²SCAN", "program": "dft", "energy_above_hull_meV_per_atom": 39, "magnetic_order": "ferromagnetic", "kind_of_order_is_decided_in_this_method": false}, "notes_on_the_results": {"notes": ["The plasma frequency is 3.16 eV in the ab plane and 2.72 along c, with a root mean square of 3.02.", "The resistivity times λ is 19.9 × 10⁻¹⁶ Ω m² in the ab plane and 24.8 along c, with a harmonic mean of 21.3.", "The mean plasma frequency is 2.10 eV for the majority spin and 2.17 eV for the minority spin, which add in squares. In these sums the two spins have 0.52 and 0.41 states per eV and atom, with root-mean-square velocities of 3.47 and 4.00 × 10⁵ m/s. With one relaxation time, the current's spin polarisation is 3%, in favour of the minority spin.", "The remaining notes are on the crystal's structure and ground state.", "The magnetic order is undecided, since a rougher run with opposed spins, which are slight within the atomic spheres, ended near or below parallel spins and wasn't followed up. DFT often gives a metal weak moments that the real one lacks, so this one's may not be real."]}, "run_times": {"this_property": ["r²SCAN single point with band energies, 7 runs (4 atoms, 2,000 k-points, spin-polarised): from 19 s (bands at 320 k-points) to 58 s (bands at 169 k-points) on 16 vCPUs, summing to 4.4 min.", "BoltzTraP2, band interpolation and Boltzmann transport, 4 runs (4 atoms, 10 bands): from 6 s (66 irreducible k-points) to 14 s (1,128 irreducible k-points) on 4 vCPUs (AMD EPYC), summing to 34 s.", "Together these used 72 vCPU-minutes."]}}